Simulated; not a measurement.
{"formula": "CuTcBr6", "space_group": "C2/m", "property": "magnetic ordering temperature, exchange couplings and magnons", "method": {"name": "r²SCAN+U+rVV10 (U = 3 eV on Cu) fit to collinear orders' energies, with a classical Monte Carlo", "program": "The DFT code and UppASD 6.0.2", "known_error": "Our tests had too few crystals with such spins to give its error."}, "notes": ["These values belong to the calculated collinear order, which may well not be the real one, and another order would have others.", "The couplings are from the energies of collinear orders, with the relaxed crystal held. 21 runs were made, in cells of up to 32 atoms. The k-meshes have 24 to 84 points.", "Without a U, this fit gave KCuF₃ five times its measured temperature, so with spins on Cu its temperatures may be far too high.", "The Curie–Weiss temperature is much rougher than an ordering temperature, and can have the wrong sign where couplings compete.", "A coupling's neighbours are the number of such pairs that an atom of its first site has, on average.", "With a U the couplings and magnons may still be too strong. Classical spins order too low, which can hide that in the temperature.", "The remaining notes are on the crystal's structure and ground state.", "r²SCAN+U+rVV10 can choose the wrong magnetic order, or give one to a crystal that really has none."], "caution": "Some of these results are doubtful; see the notes after them.", "structure": {"cell": {"a": 6.566, "b": 10.886, "c": 6.58, "beta": 113.95}, "sites": [["Cu", "2a", 0, 0, 0], ["Tc", "2d", 0, 0.5, 0.5], ["Br", "4i", 0.2768, 0, 0.7248], ["Br", "8j", 0.2392, 0.1587, 0.2424]], "relaxed_in": "r²SCAN+U+rVV10 (U = 3 eV on Cu)", "starting_structure": "a calculated one from the Alexandria database"}, "values": {"neel_temperature_K": null, "mean_field_temperature_K": null, "curie_weiss_temperature_K": -64, "model_keeps_the_order": null, "magnon_bandwidth_meV": null, "mean_spins_with_what_they_induce_μB": {"Cu": 0.9, "Tc": 2.9}, "chief_couplings": [{"pair": "Cu–Tc", "distance_Å": 3.58, "neighbours": 2, "spins": "half opposed", "J_meV": 5.79}, {"pair": "Cu–Tc", "distance_Å": 6.36, "neighbours": 4, "spins": "opposed", "J_meV": -2.59}, {"pair": "Tc–Tc", "distance_Å": 6.57, "neighbours": 2, "spins": "opposed", "J_meV": -2.6}, {"pair": "Tc–Tc", "distance_Å": 6.57, "neighbours": 2, "spins": "parallel", "J_meV": -1.86}, {"pair": "Tc–Tc", "distance_Å": 7.16, "neighbours": 2, "spins": "opposed", "J_meV": -4.41}, {"pair": "Cu–Cu", "distance_Å": 7.16, "neighbours": 2, "spins": "opposed", "J_meV": -6.3}]}, "ground_state": {"method": "r²SCAN+U+rVV10", "program": "dft", "energy_above_hull_meV_per_atom": 35, "magnetic_order": "antiferromagnetic"}, "notes_on_the_results": {"notes": ["They are fitted to E = −Σ J e·e over pairs of unit vectors, so a positive J favours parallel spins. There are 11 couplings, out to 7.2 Å, which take in those of longer bonds. Of the couplings, 5 are too small to tell from none, and taken as none. The fit misses the energies by 0.85 meV per spin, where those energies span 30 meV per spin. So large a misfit could hide weak couplings that matter, so the results are rough.", "All of one atom's couplings add up to: Cu +23.0, Tc +20.6 meV. In such a sum each counts as positive where it favours this order. In the model, parallel spins lie 18 meV per spin above this order, with the structure held.", "Cooled in UppASD, the model ends in a spiral or canted state, 0.74 meV per spin below this order. That gain is 6.3% of the cooled state's energy. In that state the Cu–Tc pairs at 3.58 Å that are opposed in this order have a mean cosine of +0.25, and the Cu–Tc pairs at 3.58 Å that are parallel in this order have a mean cosine of +0.24. The gain is under twice what the fit misses its own energies by, so it doesn't show which state is really lower.", "In a classical Monte Carlo (UppASD) the cooled state orders at 57 K, against 89 K in mean field. Since that state isn't the collinear order that was calculated, neither of its temperatures is given as a value.", "With the same couplings, quantum spins that all had one S would have mean-field and Curie–Weiss temperatures (S + 1)/S times as large as these classical ones. But the model's moments differ in size, and if the real spins do too, no such factor holds.", "The remaining notes are on the crystal's structure and ground state.", "The crystal has moments on Tc, which has no U, and in our tests on such compounds so narrow a gap in r²SCAN+U+rVV10 was typically a seventh of HSE06's."]}, "run_times": {"this_property": ["r²SCAN+U+rVV10 single point, 19 runs (spin-polarised): from 5 s (16 atoms, 48 k-points) to 48 s (32 atoms, 24 k-points) on 16 vCPUs, summing to 4.7 min.", "r²SCAN+U+rVV10 single point, 2 runs (8 atoms, 84 k-points, spin-polarised): 8 to 9 s each on 4 vCPUs (AMD EPYC).", "UppASD, classical Heisenberg Monte Carlo temperature scan with the model's ground state (8 spins and 40 couplings per cell, supercells of some thousands of spins): 52 s on 16 vCPUs (AMD EPYC).", "Together these used 89 vCPU-minutes."]}}